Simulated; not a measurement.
{"formula": "MgVPd2", "space_group": "P4/mmm", "property": "relaxed structure and formation energy", "method": {"name": "r²SCAN", "program": "dft", "known_error": "On magnetic metals in our tests, it missed measured formation enthalpies by 0.08 eV per atom and volumes by 2% on average. Its competing phases and elements may have used any of our builds. Put on one zero, their energies agreed within 0.13 meV per atom in nine of ten, but about one magnetic run in fifty ended in another state."}, "notes": ["A learned potential took the relaxation's first steps, and DFT finished it. No distortion of lower symmetry was looked for, except any that an order of spins or orbitals brings, so the crystal may be unstable against one.", "The hull is built from a list of measured and predicted phases of these elements, in the same method. Most of those were relaxed by a learned potential and then loosely by DFT, which in a few left the potential's cell as it was.", "In our tests the cohesive energies of 22 transition metals missed by 0.4 eV per atom on average, and a compound carries its elements' errors in proportion.", "The states at the Fermi level are averaged over about 0.1 eV.", "The formation energy is relative to hcp Mg, bcc V and fcc Pd (ferromagnetic in r²SCAN, unlike the real metal; the moments lower that metal by about 10 meV per Pd atom).", "r²SCAN can give a metal moments that are too large, or that the real one lacks, and can choose the wrong order."], "structure": {"cell": {"a": 2.87, "c": 7.357}, "sites": [["Mg", "1a", 0, 0, 0], ["V", "1b", 0, 0, 0.5], ["Pd", "2h", 0.5, 0.5, 0.2535]], "relaxed_in": "r²SCAN", "before_relaxation": {"source": "a calculated one from the Alexandria database", "space_group": "P4/mmm", "cell": {"a": 2.844, "c": 7.478}, "sites": [["Mg", "1a", 0, 0, 0], ["V", "1b", 0, 0, 0.5], ["Pd", "2h", 0.5, 0.5, 0.2591]]}}, "values": {"formation_energy_eV_per_atom": -0.441, "energy_above_hull_meV_per_atom": 48, "cohesive_energy_eV_per_atom": 4.09, "band_gap_eV": 0.0, "states_at_fermi_level_per_eV_per_atom": 0.5, "unenhanced_sommerfeld_coefficient_mJ_per_K2_per_mol_of_atoms": 1.17, "density_g_per_cm3": 7.89, "volume_Å3_per_atom": 15.15, "magnetic_order": "antiferromagnetic", "kind_of_order_is_decided_in_this_method": true, "net_moment_μB_per_formula_unit": 0.0, "dimensions_of_bonding": 3, "is_polar": false, "nearest_neighbours_Å": {"V–Pd": 2.72, "Mg–Pd": 2.76}, "neighbours": {"Mg": "8 Pd at 2.76 Å and 4 Mg at 2.87 Å [cuboctahedron]", "V": "8 Pd at 2.72 Å and 4 V at 2.87 Å [cuboctahedron]", "Pd": "4 V at 2.72 Å, 4 Mg at 2.76 Å and 4 Pd at 2.87 Å [cuboctahedron]"}, "shortest_distances_of_other_pairs_Å": {"Mg–V": 3.68}, "lowest_mixture_of_other_formulas": [{"formula": "MgPd", "space_group": "Pm-3m", "share_of_atoms": 0.5, "formation_energy_eV_per_atom": -0.717, "structure_is_from": "the Materials Project"}, {"formula": "V3Pd2", "space_group": "I4/mmm", "share_of_atoms": 0.312, "formation_energy_eV_per_atom": -0.228, "structure_is_from": "OQMD"}, {"formula": "VPd2", "space_group": "Immm", "share_of_atoms": 0.188, "formation_energy_eV_per_atom": -0.314, "structure_is_from": "the Materials Project"}], "energy_above_that_mixture_meV_per_atom": 48}, "notes_on_the_results": {"notes": ["Another structure of this formula, one built by analogy with a form of MgMnPd₂, in space group Fm-3m, lies 69 meV per atom above the crystal."]}, "run_times": {"relaxation_and_ground_state": ["The learned potential PET-OMat, first guess at the structure, which DFT may not use (4 atoms): 11 s on 4 vCPUs (AMD EPYC).", "r²SCAN single point, 10 runs: from 7 s (4 atoms, 144 k-points, spin-polarised) to 23 s (8 atoms, 288 k-points, spin-polarised, light settings) on 4 vCPUs (Intel Xeon), summing to 2.2 min.", "r²SCAN single point, 3 runs (spin-polarised): from 8 s (16 atoms, 180 k-points, light settings) to 25 s (16 atoms, 144 k-points, light settings) on 16 vCPUs, summing to 51 s.", "r²SCAN relaxation (4 atoms, 600 k-points, spin-polarised, 8 steps): 25 s on 4 vCPUs (Intel Xeon).", "r²SCAN relaxation, 2 runs (spin-polarised): 13 s (4 atoms, 3,468 k-points, 6 steps) and 23 s (8 atoms, 320 k-points, 8 steps) on 16 vCPUs.", "r²SCAN single point with band energies (8 atoms, 720 k-points, bands at 316 k-points, spin-polarised): 14 s on 16 vCPUs (AMD EPYC).", "Together these used 38 vCPU-minutes."]}}